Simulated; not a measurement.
{"formula": "YPO4", "space_group": "I4_1/amd", "property": "lattice thermal conductivity", "of": {"temperature_K": 300}, "method": {"name": "the phonons' Boltzmann equation with three-phonon, four-phonon and isotope scattering, and wave-like tunnelling between branches, on forces from r²SCAN", "program": "The DFT code, phono3py 4.13 and FourPhonon 1.3, with our own scripts for the force constants", "known_error": "In our test of r²SCAN near 300 K on 44 crystals that are bonded in three dimensions, it lay typically 13% above single crystals' measured values and 50% above polycrystals', and one in ten was off by a factor of 2."}, "notes": ["The crystal is taken as perfectly ordered, and any mixing of its elements on one kind of site, as in a solid solution, would usually lower the conductivity, and greatly if their masses differ widely.", "The conductivity is a mean over directions, for the perfect lattice as it is at 0 K, whether or not that survives to this temperature.", "The force constants were fitted to the forces in 76 randomly displaced supercells, with Born charges found by perturbation theory with r²SCAN.", "The strongest bonds set the cubic forces' share, which says little of a loosely held atom.", "The carriers' medians are weighted by the heat that each mode carries, and that of the free path needn't be the product of the other two. These medians follow whichever modes still carry the heat, so more scattering can raise them.", "Branches are counted from the lowest at each wavevector.", "The phonons' mesh has 686 wavevectors, and a listed mode's share of the heat is that of all its equivalent wavevectors together. The modes nearest Γ also stand for the longer waves that the mesh misses, so their shares, and those of the lowest frequencies, depend on the mesh.", "Tunnelling between branches is in the conductivity, and is left out of the shares of the heat and of the medians.", "The grains' walls are taken to scatter every phonon. The values by axis within one grain have the bulk crystal's tunnelling.", "Wavevectors q are in the reciprocal axes of the conventional cell.", "The remaining notes are on the crystal's structure and ground state.", "The gap in r²SCAN is typically 20 to 30% too narrow, by our tests."], "caution": "The crystal's structure or ground state is in some doubt; see the notes after the results.", "structure": {"origin_choice": 2, "cell": {"a": 6.904, "c": 6.026}, "sites": [["Y", "4a", 0, 0.75, 0.125], ["P", "4b", 0, 0.25, 0.375], ["O", "16h", 0, 0.0754, 0.2157]], "relaxed_in": "r²SCAN", "starting_structure": "a measured one from the Crystallography Open Database"}, "values": {"conductivity_W_per_m_K": 17, "conductivity_by_axis_W_per_m_K": {"a": 15, "b": 15, "c": 23}, "isotopically_pure_conductivity_W_per_m_K": 17, "conductivity_in_100_nm_grains_W_per_m_K": 11, "conductivity_by_axis_within_one_100_nm_grain_W_per_m_K": {"a": 9.3, "b": 9.3, "c": 13}, "frequency_below_which_heat_is_carried_in_100_nm_grains_cm-1": {"50%": 118, "90%": 241}, "percent_of_heat_by_the_lowest_three_branches_in_100_nm_grains": 64, "lattice_thermal_diffusivity_mm2_per_s": 7.6, "isochoric_heat_capacity_MJ_per_m3_K": 2.29, "heat_carriers": {"median_free_path_nm": 46, "median_speed_km_per_s": 4.0, "median_lifetime_ps": 11, "percent_of_heat_capacity_that_carries_half_the_heat": 1.9}, "frequency_below_which_heat_is_carried_cm-1": {"50%": 89, "90%": 218}, "percent_of_heat_by_frequency_cm-1": {"0 to 50": 16, "50 to 100": 40, "100 to 150": 20, "150 to 200": 11, "200 to 250": 8, "250 to 300": 1, "over 300": 5}, "percent_of_heat_by_branch": {"1": 35, "2": 22, "3": 19, "4": 4, "5": 3, "6": 2, "7 to 36": 17}, "modes_that_carry_the_most_heat": [{"branch": 3, "at": "q = (1/7, 0, 1/7)", "equivalent_wavevectors": 8, "frequency_cm-1": 87, "speed_km_per_s": 8.3, "lifetime_ps": 18, "percent_of_heat": 4.0}, {"branch": 1, "at": "q = (1/7, 0, 1/7)", "equivalent_wavevectors": 8, "frequency_cm-1": 36, "speed_km_per_s": 3.9, "lifetime_ps": 74, "percent_of_heat": 3.7}, {"branch": 2, "at": "q = (1/7, 0, 0)", "equivalent_wavevectors": 4, "frequency_cm-1": 29, "speed_km_per_s": 4.2, "lifetime_ps": 100, "percent_of_heat": 3.0}, {"branch": 3, "at": "q = (0, 0, 1/7)", "equivalent_wavevectors": 2, "frequency_cm-1": 74, "speed_km_per_s": 9.2, "lifetime_ps": 32, "percent_of_heat": 2.7}, {"branch": 3, "at": "q = (1/7, 1/7, 1/7)", "equivalent_wavevectors": 8, "frequency_cm-1": 95, "speed_km_per_s": 7.9, "lifetime_ps": 15, "percent_of_heat": 2.6}, {"branch": 1, "at": "q = (1/7, 0, 0)", "equivalent_wavevectors": 4, "frequency_cm-1": 14, "speed_km_per_s": 2.0, "lifetime_ps": 380, "percent_of_heat": 2.6}, {"branch": 3, "at": "q = (1/7, 0, 0)", "equivalent_wavevectors": 4, "frequency_cm-1": 55, "speed_km_per_s": 7.7, "lifetime_ps": 21, "percent_of_heat": 2.0}, {"branch": 1, "at": "q = (1/7, 1/7, 0)", "equivalent_wavevectors": 4, "frequency_cm-1": 41, "speed_km_per_s": 4.1, "lifetime_ps": 68, "percent_of_heat": 1.7}], "heat_capacity_weighted_anharmonic_linewidth_percent_of_frequency": 0.93, "cubic_forces_at_classical_thermal_displacements_percent_of_harmonic": 13, "four_phonon_percent_of_heat_carrying_phonons_scattering": 5, "tunnelling_percent_of_conductivity": 2}, "measured": ["Measured: thermal conductivity 12.02 W/(m K) (polycrystal, 98% dense, 293 K, from thermal diffusivity and specific heat)."], "ground_state": {"method": "r²SCAN", "program": "dft", "energy_above_hull_meV_per_atom": 0, "magnetic_order": "none"}, "notes_on_the_results": {"notes": ["The conductivity would be 7% higher without four-phonon scattering, and 2% higher in the relaxation-time approximation.", "Our own correction for the longest sound waves, which phono3py's mesh samples poorly, gives 12% of the conductivity.", "Tunnelling isn't calculated again for the mean values without four-phonon scattering, with one isotope of each element and in grains, but is held at 0.35 W/(m K).", "By the fitted force constants, the lowest optical mode at Γ is 118 cm⁻¹, moving the atoms mostly perpendicular to c, with 100% of its kinetic energy on O; and the lowest mode of the waves that double the cell, at the zone-boundary point q = (0, 0, 1), is 71 cm⁻¹, moving the atoms mostly perpendicular to c, with 59% of its kinetic energy on Y, 27% on O and 14% on P.", "A separate calculation of its harmonic spectrum, by frozen waves, found no imaginary mode at its own wavevectors.", "The remaining notes are on the crystal's structure and ground state.", "Learned potentials relaxed some other structures of this formula and put them higher, and DFT didn't calculate them, so one may still be lower."]}, "run_times": {"this_property": ["Drawing of randomly displaced supercells: 2 s on 4 vCPUs (AMD EPYC).", "r²SCAN single point, 42 runs: from 9 s (48 atoms, 4 k-points) to 26 s (60 atoms, 6 k-points) on 4 vCPUs (AMD EPYC), summing to 12 min.", "r²SCAN single point, 38 runs: from 9 s (60 atoms, 2×2×2 k-mesh) to 14 s (60 atoms, 9 k-points) on 16 vCPUs (AMD EPYC), summing to 6.8 min.", "r²SCAN DFPT permittivity and Born charges with their ground state (12 atoms, 4×4×4 k-mesh, further k-points of its own for the field's response): 10 s on 4 vCPUs (Intel Xeon).", "phono3py and FourPhonon, phonon Boltzmann transport with three-phonon scattering and randomly sampled four-phonon processes, after a fit of force constants to given forces (12 atoms, 686 three-phonon q-points): 2.8 min on 16 vCPUs (AMD EPYC).", "Together these used 3.4 vCPU-hours."]}}